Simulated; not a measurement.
{"material": "amorphous HfO₂", "defect": "C in place of O", "method": "These results are calculated by density functional theory, in the hybrid HSE06 unless a key names another functional. The film is modelled by 6 periodic cells, with no surface, which were chosen from 12 for a low energy and a wide gap. First the learned potential PET-MAD-S 1.6 quenched them from the melt at about 70 K/ps, with springs to keep hot anions from pairing. r²SCAN then aged each by keeping whichever of over 100 local disturbances lowered it, and r²SCAN+rVV10 relaxed it to zero stress. Plain r²SCAN then relaxed its atoms once more. Each site is a random O atom of a cell. The film only relaxes about the defect, and isn't melted or annealed with it, so an impurity that was there during growth may be bonded otherwise. Our plane-wave PAW DFT code relaxed each charge at fixed volume and spin, first in r²SCAN (500 eV) from distorted starts and from the neighbouring charges' structures, and then in HSE06 (450 eV) from the best of those, at Γ. Spin–orbit coupling and zero-point motion are left out. Charged cells have Kumagai and Oba's correction, and vertical levels that of Gake et al., both in our own code, with the film's dielectric constants from perturbation theory in r²SCAN, at Γ in one to three of its cells.", "known_error": "In our tests, mostly on vacancies, H and main-group guests in oxides and nitrides, a site's thermodynamic level in HSE06 moved by 0.05 eV in VASP at the same structures (root mean square), by 0.2 in a cell four times as large, and by 0.2 with 60% more starts, which moved a mean of six sites by 0.1. Most hardly moved, and a few by 1 eV or more. Those starts moved HSE06's vertical levels by 0.4 eV, and formation energies in both HSE06 and r²SCAN by 0.2, apart from two sites in Si₃N₄. Where we compared them, HSE06's gaps of such cells lay from about 1.5 eV under measured ones (SiO₂ and AlN) to about 1 over (Nb₂O₅), so whether a level near an edge is in a real film's gap isn't settled.", "check_against_measurements": "In HSE06, eleven vertical levels in amorphous oxides were 0.9 eV from measured absorption, photoemission and detrapping energies (root mean square), which misses our bar of 0.6, though an absorption also has the attraction that these leave out. The error in a change was 1.2 eV, against 2.1 for predicting none. HSE06's thermodynamic levels in two silicate glasses failed against redox potentials in melts: under 80% of pairs were in order, and changes were worse than predicting none. A melt compensates each charge and these cells don't, and the errors follow the defect's charge, by about 1 eV for each unit.", "definitions": "A level is the Fermi level at which two relaxed charges are equal in energy, whatever barrier lies between them. A vertical level keeps the atoms of its first charge, and has no attraction between electron and hole. Each method's edges are its own highest filled and lowest empty levels of the same cell with nothing added. They can be tail states, and they and the film's own traps can lie on the miscoordinated atoms that a fast quench leaves. U is the level at which a charge gains an electron less that at which it loses one. It is given only at sites where every carrier is on or beside the defect, so its mean needn't be the difference of the mean levels. A carrier counts as spread if under about half of it lies in a sphere of 15 atoms' volume. So small a cell can't hold a shallow, hydrogen-like state. A state with no unpaired electron is spin-restricted. Each method has its own state of each charge, which is the lowest that it found, except that one with a spread carrier has to be 0.7 eV lower to count, and one with a carrier trapped elsewhere 0.5 eV. Charges that weren't tried can be lower, as the film itself can trap further carriers. A bond is any contact within 0.45 Å of the covalent radii's sum that no third atom bridges at over 80°. Formation energies have the Fermi level at the method's own valence edge, and exchange atoms with graphite and O₂ molecules. They leave out what the glass itself gained, where undoing the defect shows a gain. An atom's spin or share is that in its Voronoi cell.", "charges_tried": ["+2", "+1", "0", "−1", "−2"], "site": "5 of 6", "place_angstrom": [10.14, 7.97, 1.64], "bonds_of_the_O_that_was_there_in_r2scan": "Hf at 2.01, Hf at 2.08, Hf at 2.11 Å", "the_host_cells_atoms_by_number_of_bonds_in_r2scan": {"Hf": {"5": 1, "6": 17, "7": 16, "8": 1, "9": 1}, "O": {"2": 2, "3": 48, "4": 22}}, "structure_before_relaxing_made_from_the_r2scan_host": {"lattice_angstrom": [[11.121, 0.202, -0.323], [0.203, 11.042, -0.149], [-0.323, -0.149, 10.817]], "positions_angstrom": {"Hf1": [4.98, 5.27, 3.17], "Hf2": [10.66, 5.91, 9.07], "Hf3": [10.78, 9.32, 4.62], "Hf4": [8.72, 0.39, 9.89], "Hf5": [2.32, 7.56, 9.04], "Hf6": [1.1, 0.61, 3.82], "Hf7": [5.89, 2.84, 9.09], "Hf8": [9.4, 3.11, 7.99], "Hf9": [2.0, 3.44, 8.98], "Hf10": [10.93, 4.09, 4.29], "Hf11": [3.6, 10.79, 1.56], "Hf12": [7.27, 9.58, 3.83], "Hf13": [7.41, 6.51, 8.43], "Hf14": [3.95, 2.83, 0.96], "Hf15": [3.06, 3.45, 5.33], "Hf16": [5.07, 8.08, 0.46], "Hf17": [4.77, 7.04, 6.09], "Hf18": [9.9, 5.91, 1.85], "Hf19": [1.32, 6.04, 6.31], "Hf20": [1.15, 1.34, 0.29], "Hf21": [9.69, 2.65, 1.61], "Hf22": [2.74, 8.35, 3.7], "Hf23": [10.43, 8.99, 8.41], "Hf24": [6.66, 0.23, 1.15], "Hf25": [2.11, 5.66, 0.87], "Hf26": [8.87, 1.4, 5.24], "Hf27": [3.83, 10.67, 5.91], "Hf28": [0.79, 0.04, 7.75], "Hf29": [7.2, 9.42, 6.94], "Hf30": [5.41, 1.33, 4.02], "Hf31": [8.52, 8.48, 0.38], "Hf32": [6.93, 5.32, 0.62], "Hf33": [4.43, 10.72, 9.2], "Hf34": [6.43, 3.91, 5.71], "Hf35": [0.59, 8.79, 1.26], "Hf36": [8.18, 6.65, 5.09], "O37": [8.67, 4.35, 1.07], "O38": [5.57, 1.1, 10.1], "O39": [9.6, 5.77, 3.84], "O40": [1.12, 7.64, 5.08], "O41": [0.56, 7.69, 10.29], "O42": [5.56, 6.47, 1.66], "O43": [5.19, 10.17, 0.38], "O44": [9.01, 8.42, 4.2], "O45": [1.25, 2.38, 4.8], "O46": [3.94, 3.25, 9.78], "O47": [5.96, 7.8, 7.59], "O48": [0.91, 9.47, 3.23], "O49": [6.46, 4.76, 9.46], "O50": [1.7, 5.43, 9.55], "O51": [2.92, 0.15, 7.9], "O52": [0.31, 6.98, 7.92], "O53": [10.58, -0.02, 9.11], "O54": [3.12, 10.57, 3.61], "O55": [3.07, 6.75, 7.3], "O56": [9.07, 7.45, 9.44], "O57": [3.5, 6.95, 0.02], "O58": [9.49, 2.67, 3.74], "O59": [3.82, 1.52, 5.39], "O60": [0.0, 3.83, 8.78], "O61": [4.81, 3.33, 3.99], "O62": [5.56, 10.47, 4.6], "O63": [1.73, 7.18, 2.15], "O64": [0.06, 5.55, 0.54], "O65": [4.97, 1.23, 2.02], "O66": [7.13, 9.21, 1.81], "O67": [4.55, 5.03, 5.66], "O68": [10.21, 1.58, 6.78], "O69": [8.44, 3.38, 6.28], "O70": [6.57, 8.01, 5.03], "O71": [6.51, 7.24, 10.26], "O72": [10.36, 2.31, -0.39], "O73": [5.53, 10.49, 7.42], "O74": [10.8, 5.14, 6.0], "O75": [7.87, 2.03, 8.84], "O76": [2.0, 3.34, 0.27], "O77": [7.16, 0.42, 3.14], "O78": [8.53, 7.67, 6.91], "O79": [7.39, 10.06, 10.35], "O80": [1.75, 4.89, 4.66], "O81": [3.7, 8.69, 5.56], "O82": [8.36, -1.0, 8.35], "O83": [6.99, 5.67, 6.59], "O84": [2.42, 1.56, 2.18], "O85": [3.38, 4.58, 2.01], "O86": [4.05, 6.82, 4.01], "O87": [1.18, 1.61, 9.02], "O88": [6.84, 5.29, 4.09], "O89": [5.77, 3.83, 1.31], "O90": [3.92, 8.78, 2.04], "O91": [2.39, 3.99, 7.09], "O92": [8.87, 5.04, 8.53], "O93": [8.27, 1.39, 0.86], "O94": [10.12, 9.84, -0.04], "O95": [8.08, 10.58, 5.48], "O96": [11.11, 1.24, 1.8], "O97": [1.44, 9.28, 8.47], "O98": [1.82, 10.35, 0.72], "O99": [5.49, 3.0, 7.24], "O100": [10.67, 9.74, 6.53], "O101": [1.69, 10.79, 5.66], "O102": [6.91, 2.06, 5.01], "O103": [10.45, 11.26, 4.11], "O104": [3.31, 0.96, -0.1], "O105": [8.13, 6.72, 1.45], "O106": [3.96, 8.71, 9.39], "O107": [11.02, 4.19, 2.27], "C108": [10.14, 7.97, 1.64]}}, "gap_in_hse06_ev": 5.72, "gap_in_r2scan_ev": 4.56, "levels": [{"charges": "+2/+1", "above_valence_edge_in_hse06_ev": 3.32, "below_conduction_edge_in_hse06_ev": 2.39, "above_valence_edge_in_r2scan_ev": 2.34}, {"charges": "+1/0", "above_valence_edge_in_hse06_ev": 2.96, "below_conduction_edge_in_hse06_ev": 2.76, "above_valence_edge_in_r2scan_ev": 2.19}, {"charges": "0/−1", "above_valence_edge_in_hse06_ev": 3.52, "below_conduction_edge_in_hse06_ev": 2.2, "above_valence_edge_in_r2scan_ev": 2.56}, {"charges": "−1/−2", "above_valence_edge_in_hse06_ev": 3.4, "below_conduction_edge_in_hse06_ev": 2.32, "above_valence_edge_in_r2scan_ev": 2.65}, {"charges": "+2/0", "above_valence_edge_in_hse06_ev": 3.14, "below_conduction_edge_in_hse06_ev": 2.58, "above_valence_edge_in_r2scan_ev": 2.27}, {"charges": "0/−2", "above_valence_edge_in_hse06_ev": 3.46, "below_conduction_edge_in_hse06_ev": 2.26, "above_valence_edge_in_r2scan_ev": 2.61}], "vertical_levels": [{"from_charge": "+2", "to_charge": "+1", "above_valence_edge_in_hse06_ev": 5.57, "below_conduction_edge_in_hse06_ev": 0.15}, {"from_charge": "+1", "to_charge": "+2", "above_valence_edge_in_hse06_ev": 1.52, "below_conduction_edge_in_hse06_ev": 4.2}, {"from_charge": "+1", "to_charge": "0", "above_valence_edge_in_hse06_ev": 4.58, "below_conduction_edge_in_hse06_ev": 1.14}, {"from_charge": "0", "to_charge": "+1", "above_valence_edge_in_hse06_ev": 1.68, "below_conduction_edge_in_hse06_ev": 4.03}, {"from_charge": "−1", "to_charge": "0", "above_valence_edge_in_hse06_ev": 1.36, "below_conduction_edge_in_hse06_ev": 4.36}, {"from_charge": "−1", "to_charge": "−2", "above_valence_edge_in_hse06_ev": 4.42, "below_conduction_edge_in_hse06_ev": 1.29}, {"from_charge": "−2", "to_charge": "−1", "above_valence_edge_in_hse06_ev": 2.36, "below_conduction_edge_in_hse06_ev": 3.36}], "u_by_charge_in_hse06_ev": {"+1": -0.36, "0": 0.56, "−1": -0.12}, "states_in_hse06": [{"charge": "+2", "unpaired_electrons": 0, "carriers": "on or beside the defect", "lowest_of_the_charges_tried_at_fermi_levels": "below 3.14 eV", "formation_energy_in_r2scan_ev": 3.5, "correction_included_in_hse06_ev": 0.31, "bonds_of_the_added_C": "O at 1.44, O at 1.45, Hf at 2.30, Hf at 2.31, Hf at 2.41 Å", "new_bonds_between_anions": ["O44–C108 at 1.44 Å", "O105–C108 at 1.45 Å"], "other_minima": [{"uncorrected_energy_over_this_in_hse06_ev": 0.31, "unpaired_electrons": 0}], "unpaired_electrons_tried_in_either_method": [0, 2], "starts": {"HSE06": 2, "r²SCAN": 16}, "largest_force_ev_per_angstrom": 0.025, "relaxed_positions_of_atoms_that_moved_over_0.15_angstrom": {"Hf4": [8.69, 0.63, 9.67], "Hf7": [5.85, 2.97, 9.18], "Hf8": [9.36, 3.51, 7.57], "Hf10": [10.74, 3.85, 4.52], "Hf12": [7.26, 9.47, 3.68], "Hf13": [7.29, 6.61, 8.43], "Hf18": [10.15, 5.83, 2.06], "Hf26": [8.76, 1.22, 4.82], "Hf28": [0.93, -0.07, 7.75], "Hf29": [7.22, 9.39, 6.78], "Hf31": [8.52, 8.74, 0.2], "Hf34": [6.21, 3.92, 5.75], "Hf36": [8.11, 6.25, 5.28], "O37": [8.75, 4.58, 1.2], "O39": [9.67, 5.78, 4.04], "O42": [5.72, 6.44, 1.72], "O44": [9.28, 8.62, 3.36], "O47": [5.94, 7.98, 7.6], "O51": [2.98, 0.01, 7.9], "O53": [10.53, 0.1, 8.92], "O58": [9.23, 2.67, 3.55], "O60": [-0.16, 3.83, 8.97], "O66": [7.09, 9.33, 1.68], "O67": [4.35, 5.01, 5.51], "O68": [9.96, 2.21, 6.1], "O69": [8.24, 4.29, 6.0], "O70": [6.76, 7.96, 4.94], "O74": [10.78, 4.91, 6.24], "O75": [7.98, 2.27, 8.61], "O79": [7.41, 10.27, 10.24], "O80": [1.56, 4.83, 4.72], "O83": [6.43, 5.78, 6.7], "O85": [3.51, 4.54, 1.93], "O89": [5.91, 3.72, 0.83], "O92": [8.83, 5.26, 8.43], "O93": [8.25, 1.55, 0.72], "O94": [10.21, 9.86, -0.23], "O95": [8.41, 10.23, 5.2], "O99": [5.39, 3.1, 7.34], "O102": [6.91, 2.02, 5.28], "O103": [10.59, 11.29, 4.01], "O105": [8.65, 7.18, 1.62], "O107": [11.04, 4.07, 2.45], "C108": [9.68, 8.08, 2.09]}}, {"charge": "+1", "unpaired_electrons": 1, "carriers": "on or beside the defect", "formation_energy_in_r2scan_ev": 5.85, "correction_included_in_hse06_ev": 0.03, "bonds_of_the_added_C": "O at 1.38, Hf at 2.17, Hf at 2.19, Hf at 2.23, Hf at 2.95 Å", "new_bonds_between_anions": ["O94–C108 at 1.38 Å"], "atoms_with_most_spin": [{"atom": "C108", "spin": 0.58}, {"atom": "O94", "spin": 0.18, "from_the_added_atom_angstrom": 1.4, "bonds": "C at 1.38, Hf at 2.10, Hf at 2.11 Å"}], "other_minima": [{"uncorrected_energy_over_this_in_hse06_ev": 0.27, "unpaired_electrons": 1}], "unpaired_electrons_tried_in_either_method": [1, 3], "starts": {"HSE06": 2, "r²SCAN": 23}, "largest_force_ev_per_angstrom": 0.02, "relaxed_positions_of_atoms_that_moved_over_0.15_angstrom": {"Hf3": [10.77, 9.11, 4.43], "Hf4": [8.64, 0.72, 9.65], "Hf8": [9.43, 3.56, 7.45], "Hf13": [7.3, 6.64, 8.47], "Hf14": [4.04, 2.75, 0.85], "Hf19": [1.31, 5.9, 6.37], "Hf22": [2.81, 8.37, 3.88], "Hf23": [10.24, 8.95, 8.16], "Hf25": [2.14, 5.46, 0.92], "Hf26": [8.88, 1.15, 4.95], "Hf30": [5.61, 1.37, 4.06], "Hf35": [1.15, 8.51, 1.27], "Hf36": [8.16, 6.5, 5.19], "O38": [5.74, 1.0, 9.96], "O39": [9.74, 5.78, 3.97], "O41": [0.41, 7.78, 10.17], "O42": [5.43, 6.34, 1.56], "O44": [8.95, 8.27, 4.18], "O46": [3.86, 3.12, 9.64], "O47": [5.9, 7.99, 7.72], "O48": [1.1, 9.37, 3.24], "O52": [0.2, 6.87, 7.87], "O53": [10.43, -0.21, 9.13], "O56": [9.0, 7.58, 9.5], "O57": [3.24, 7.06, 0.09], "O59": [3.96, 1.59, 5.37], "O60": [-0.15, 3.83, 8.95], "O61": [5.03, 3.36, 3.97], "O63": [1.95, 6.92, 2.34], "O64": [0.12, 5.66, 0.66], "O67": [4.4, 5.04, 5.52], "O68": [9.98, 1.79, 6.48], "O69": [8.35, 4.37, 5.93], "O72": [10.42, 2.17, -0.36], "O74": [10.89, 4.72, 6.15], "O75": [7.98, 2.36, 8.6], "O77": [7.33, 0.45, 3.17], "O79": [7.87, 10.18, 10.52], "O81": [3.71, 8.76, 5.71], "O82": [8.23, -0.89, 8.26], "O83": [6.54, 5.87, 6.67], "O85": [3.53, 4.43, 1.99], "O86": [4.24, 6.98, 4.1], "O88": [6.76, 5.45, 4.06], "O89": [5.91, 3.62, 0.73], "O92": [8.86, 5.29, 8.42], "O93": [8.19, 1.64, 0.72], "O94": [10.28, 9.38, 1.02], "O97": [1.34, 9.21, 8.31], "O99": [5.51, 3.17, 7.31], "O100": [10.63, 9.73, 6.33], "O102": [7.05, 2.12, 5.21], "O103": [10.51, 11.06, 3.93], "O105": [8.07, 6.72, 1.6], "C108": [10.3, 8.17, 1.68]}}, {"charge": "0", "unpaired_electrons": 0, "carriers": "on or beside the defect", "lowest_of_the_charges_tried_at_fermi_levels": "above 3.14 eV and below 3.46 eV", "formation_energy_in_r2scan_ev": 8.04, "bonds_of_the_added_C": "O at 1.48, Hf at 2.17, Hf at 2.18, Hf at 2.25, Hf at 2.56 Å", "new_bonds_between_anions": ["O105–C108 at 1.48 Å"], "other_minima": [{"uncorrected_energy_over_this_in_hse06_ev": 0.2, "unpaired_electrons": 0}], "unpaired_electrons_tried_in_either_method": [0, 2], "starts": {"HSE06": 2, "r²SCAN": 21}, "largest_force_ev_per_angstrom": 0.042, "relaxed_positions_of_atoms_that_moved_over_0.15_angstrom": {"Hf3": [10.63, 9.07, 4.21], "Hf4": [8.68, 0.64, 9.63], "Hf8": [9.4, 3.5, 7.5], "Hf9": [1.91, 3.31, 9.01], "Hf10": [10.72, 3.83, 4.52], "Hf12": [7.17, 9.41, 3.77], "Hf18": [10.27, 5.93, 2.08], "Hf19": [1.16, 6.08, 6.3], "Hf23": [10.13, 8.99, 8.07], "Hf26": [8.76, 1.12, 4.84], "Hf28": [0.8, -0.11, 7.72], "Hf29": [6.98, 9.39, 6.83], "Hf31": [8.69, 8.69, 0.23], "Hf34": [6.31, 3.99, 5.68], "Hf36": [8.14, 6.46, 5.2], "O37": [8.79, 4.68, 1.26], "O38": [5.67, 1.1, 9.95], "O39": [9.8, 5.77, 4.09], "O41": [0.82, 7.38, 10.52], "O42": [5.76, 6.58, 1.76], "O44": [8.78, 8.21, 4.27], "O47": [5.82, 7.9, 7.73], "O51": [2.86, 0.0, 7.91], "O53": [10.13, 0.14, 8.35], "O55": [2.9, 6.7, 7.24], "O57": [3.7, 6.83, -0.09], "O58": [9.24, 2.61, 3.54], "O60": [-0.16, 3.7, 9.01], "O64": [0.12, 5.41, 0.62], "O67": [4.39, 5.01, 5.52], "O68": [10.01, 2.16, 6.05], "O69": [8.35, 4.35, 5.92], "O70": [6.44, 8.0, 5.13], "O71": [6.66, 7.26, 10.41], "O72": [10.4, 2.05, -0.33], "O74": [10.88, 4.81, 6.31], "O75": [7.99, 2.3, 8.57], "O77": [7.29, 0.44, 3.21], "O79": [7.66, 10.32, 10.48], "O80": [1.6, 4.82, 4.82], "O82": [8.05, -1.11, 8.33], "O83": [6.5, 5.8, 6.7], "O87": [1.13, 1.43, 9.09], "O91": [2.48, 3.55, 7.14], "O92": [8.83, 5.2, 8.43], "O93": [8.1, 1.78, 0.76], "O94": [10.39, 9.81, -0.48], "O95": [8.03, 10.43, 5.37], "O97": [1.18, 9.23, 8.59], "O100": [10.64, 9.53, 6.21], "O102": [6.95, 2.09, 5.24], "O103": [10.46, 11.08, 3.93], "O105": [8.75, 7.29, 1.79], "O106": [3.84, 8.78, 9.46], "O107": [11.04, 4.09, 2.48], "C108": [9.95, 8.15, 1.92]}}, {"charge": "−1", "unpaired_electrons": 1, "carriers": "on or beside the defect", "formation_energy_in_r2scan_ev": 10.6, "correction_included_in_hse06_ev": 0.08, "bonds_of_the_added_C": "Hf at 2.12, Hf at 2.24, Hf at 2.31, Hf at 2.36 Å", "atoms_with_most_spin": [{"atom": "C108", "spin": 0.7}, {"atom": "Hf35", "spin": 0.11, "from_the_added_atom_angstrom": 2.1, "bonds": "O at 2.03, O at 2.06, O at 2.07, C at 2.12, O at 2.13, O at 2.26 Å"}], "unpaired_electrons_tried_in_either_method": [1], "starts": {"HSE06": 1, "r²SCAN": 18}, "largest_force_ev_per_angstrom": 0.042, "relaxed_positions_of_atoms_that_moved_over_0.15_angstrom": {"Hf3": [10.68, 9.05, 4.15], "Hf4": [8.67, 0.55, 9.67], "Hf8": [9.38, 3.49, 7.5], "Hf9": [1.9, 3.31, 9.01], "Hf10": [10.71, 3.84, 4.47], "Hf12": [7.19, 9.38, 3.78], "Hf13": [7.28, 6.59, 8.45], "Hf18": [10.0, 5.92, 2.01], "Hf19": [1.16, 6.06, 6.28], "Hf23": [10.1, 8.98, 8.04], "Hf26": [8.78, 1.09, 4.85], "Hf28": [0.79, -0.13, 7.72], "Hf29": [6.95, 9.4, 6.81], "Hf31": [8.69, 8.56, 0.35], "Hf34": [6.28, 3.97, 5.67], "Hf36": [8.11, 6.44, 5.2], "O38": [5.71, 1.07, 9.97], "O39": [9.7, 5.72, 4.03], "O41": [0.77, 7.37, 10.5], "O44": [8.79, 8.17, 4.21], "O47": [5.8, 7.91, 7.67], "O48": [1.1, 9.48, 3.15], "O51": [2.85, -0.04, 7.93], "O52": [0.17, 6.93, 7.97], "O53": [10.13, 0.1, 8.36], "O55": [2.89, 6.68, 7.24], "O57": [3.63, 6.83, -0.11], "O58": [9.26, 2.56, 3.54], "O60": [-0.17, 3.7, 8.98], "O67": [4.37, 4.98, 5.56], "O68": [10.0, 2.13, 6.08], "O69": [8.32, 4.32, 5.92], "O70": [6.45, 7.97, 5.11], "O72": [10.42, 2.0, -0.35], "O73": [5.44, 10.61, 7.37], "O74": [10.84, 4.83, 6.26], "O75": [7.99, 2.27, 8.59], "O79": [7.64, 10.17, 10.48], "O80": [1.59, 4.82, 4.79], "O82": [8.03, -1.08, 8.3], "O83": [6.49, 5.8, 6.68], "O87": [1.13, 1.43, 9.07], "O91": [2.44, 3.58, 7.13], "O92": [8.82, 5.21, 8.41], "O93": [8.17, 1.6, 0.75], "O94": [10.37, 9.79, -0.45], "O95": [8.08, 10.39, 5.37], "O97": [1.16, 9.21, 8.58], "O100": [10.65, 9.5, 6.2], "O102": [6.96, 2.07, 5.21], "O103": [10.49, 11.07, 3.92], "O105": [8.29, 6.8, 1.44], "O106": [3.81, 8.77, 9.44], "O107": [10.96, 4.12, 2.44], "C108": [10.16, 8.23, 2.0]}}, {"charge": "−2", "unpaired_electrons": 0, "lowest_of_the_charges_tried_at_fermi_levels": "above 3.46 eV", "formation_energy_in_r2scan_ev": 13.25, "correction_included_in_hse06_ev": 0.35, "bonds_of_the_added_C": "Hf at 2.07, Hf at 2.11, Hf at 2.25, Hf at 2.29 Å", "unpaired_electrons_tried_in_either_method": [0], "starts": {"HSE06": 1, "r²SCAN": 8}, "largest_force_ev_per_angstrom": 0.035, "relaxed_positions_of_atoms_that_moved_over_0.15_angstrom": {"Hf3": [10.67, 9.03, 4.03], "Hf4": [8.73, 0.49, 9.69], "Hf8": [9.38, 3.47, 7.5], "Hf9": [1.9, 3.29, 9.01], "Hf10": [10.7, 3.85, 4.46], "Hf12": [7.2, 9.38, 3.79], "Hf13": [7.29, 6.59, 8.47], "Hf18": [9.96, 6.02, 2.02], "Hf19": [1.11, 6.11, 6.25], "Hf20": [1.26, 1.34, 0.42], "Hf23": [10.09, 8.97, 8.01], "Hf26": [8.79, 1.09, 4.83], "Hf28": [0.79, -0.15, 7.7], "Hf29": [6.96, 9.4, 6.82], "Hf31": [8.69, 8.5, 0.46], "Hf34": [6.29, 3.97, 5.67], "Hf36": [8.1, 6.45, 5.21], "O38": [5.74, 1.03, 9.95], "O39": [9.7, 5.76, 4.05], "O40": [1.09, 7.57, 4.89], "O41": [0.77, 7.33, 10.47], "O43": [5.32, 10.18, 0.31], "O44": [8.77, 8.18, 4.26], "O47": [5.8, 7.91, 7.68], "O48": [1.14, 9.5, 3.12], "O50": [1.66, 5.3, 9.46], "O51": [2.86, -0.04, 7.92], "O52": [0.16, 6.92, 7.98], "O53": [10.1, 0.12, 8.26], "O55": [2.86, 6.67, 7.21], "O57": [3.64, 6.81, -0.13], "O58": [9.25, 2.57, 3.51], "O60": [-0.17, 3.68, 8.98], "O63": [1.93, 7.19, 2.13], "O64": [0.06, 5.45, 0.67], "O67": [4.37, 4.97, 5.59], "O68": [10.0, 2.16, 6.04], "O69": [8.32, 4.33, 5.92], "O70": [6.43, 7.97, 5.12], "O72": [10.44, 1.98, -0.35], "O73": [5.45, 10.61, 7.36], "O74": [10.85, 4.84, 6.25], "O75": [8.02, 2.26, 8.59], "O77": [7.3, 0.37, 3.21], "O79": [7.73, 10.15, 10.55], "O80": [1.61, 4.83, 4.82], "O82": [8.02, -1.1, 8.32], "O83": [6.49, 5.8, 6.69], "O87": [1.13, 1.4, 9.09], "O91": [2.48, 3.46, 7.15], "O92": [8.82, 5.2, 8.4], "O93": [8.18, 1.62, 0.76], "O94": [10.46, 9.84, -0.56], "O95": [8.07, 10.41, 5.38], "O96": [11.22, 1.34, 1.87], "O97": [1.17, 9.2, 8.56], "O98": [1.95, 10.42, 0.71], "O100": [10.66, 9.45, 6.16], "O102": [6.98, 2.08, 5.18], "O103": [10.49, 11.06, 3.89], "O106": [3.8, 8.77, 9.44], "O107": [10.93, 4.17, 2.45], "C108": [10.2, 8.25, 1.93]}}]}